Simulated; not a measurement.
{"film": "amorphous In–Ga–Zn oxide (In:Ga:Zn = 5:1:3)", "defect": "an oxygen vacancy", "method": "Plane-wave PAW DFT in VASP 6.6.1, with the potentials In_d, Ga_d_GW, Zn, O and H, at 450 eV, in a periodic amorphous cell of about 72 metal atoms, made self-consistent at the one k-point (¼, ¼, ¼). Each run begins with a rough one in PBEsol, which in a charged cell gives a BRMIX warning, as it starts from neutral atoms. Every run is a single point at a structure that r²SCAN relaxed in our DFT code, in a cell that a learned potential had quenched. A defect's structure is a minimum from a search about one site. It needn't be the lowest there, nor its charge the stable one. The cell has one defect for about 100 O, and a uniform background cancels any charge. Its O are matched to the perfect film's by the least movement, which also names any vacant site, and a distance from the defect is from the nearest of that site and its H. The O K edge is the absorption of X-rays by one O's 1s electron, in the dipole approximation, as the mean of three polarisations. The cell is made self-consistent, without spin, with a whole 1s electron or half of one taken from that O and from the cell, in the meta-GGA r²SCAN or LAK. With that density held, the empty levels are found at four special k-points. A line's energy is its level, plus the cost in total energy of the whole hole in the same functional, plus one constant for each method, which puts crystalline ZnO's highest peak at 537.6 eV, the median of seven published spectra, which span 1.1 eV. Lines are Gaussians, 1 eV wide at half height, and there are no vibrations or excitations of a second electron. Everything is for 528 to 548 eV. The edge is where the cross-section first reaches 0.25 Mb, the mean energy is weighted by it, and a peak is a maximum that stands out by 3% of the highest. An initial-state shift is the depth of r²SCAN's 1s level with no hole, less the mean in the perfect cell. For that, the levels of the half of the atoms that lie furthest from the defect are aligned with the perfect cell's. The O is the hydroxyl's, or at a vacancy the one within 4 Å whose level the vacancy changes most, up or down. It's compared with the O at the same site of the perfect film. A film's spectrum would be the mean over all its O. The initial-state shifts aren't corrected for the charged defect's periodic images or background. In, Ga and Zn count as bonded to O within 2.65, 2.35 and 2.5 Å, and to H within 2.45, 2.2 and 2.25, and H to O within 1.3.", "film's_making": "The film is modelled by 6 cubic, periodic and stoichiometric cells of 168 atoms, with no surface and no hydrogen of their own. A learned potential cooled each from a melt, at 10 K/ps from 1,900 to 700 K, at no pressure. 2 more of this film's cells were dropped for beginning to crystallise. r²SCAN relaxed the cells to zero pressure, though a cube keeps a shear stress of about 1 GPa, and aged them: it put a vacancy (neutral, and +2) or a proton at each O, or a hydride beside each metal atom, relaxed, undid that and relaxed again, and kept any form that was over 0.04 eV lower with no O–O or metal–metal bond. A wider search can still find lower ones. A sputtered or ALD film isn't made so, and its structure may differ.", "known_errors": "At three sites in r²SCAN with a whole hole, a 3×3×3 mesh in place of the four k-points changed the cross-section by 1% on average, and moved the edge and peaks by at most 0.1 eV, though a faint peak can come or go. No larger cell was tried, and no second code has repeated a spectrum.", "lab_check": "Six measured peaks of crystalline β-Ga₂O₃, In₂O₃ and Mg(OH)₂ were compared with our nearest ones. On the scale that we had fixed beforehand, from the highest peaks of ZnO and MgO, r²SCAN's with a whole hole were 1.0 eV off on average, or 30% of the peaks' spacing, which misses our bar of 15%. That matched different peaks of MgO, so after seeing the spectra we set the scale here on ZnO alone. On it the miss is 0.5 eV (15%) with a whole hole in either functional, which is no fresh test. Half a hole does as well on the oxides, but gives no separate first peak in the hydroxide. The heights weren't checked, and we found no measured spectrum of a film like these or of a defect.", "series": "O K edges: oxygen vacancies in amorphous In–Ga–Zn oxide (In:Ga:Zn = 5:1:3)", "cell": {"name": "cell 1, site 110", "atoms_with_no_defect": "In40 Ga8 Zn24 O96", "side_Å": 12.89, "film's_density_g/cm³": 6.31}, "charge": "+2", "metals_about_the_vacant_site_in_the_perfect_film": "In4", "atoms_within_4_Å_of_the_defect_or_described_below,_by_their_numbers_in_this_cell,_xyz_in_Å": "the vacant site: 0.00 0.00 0.00; In 22: 0.44 1.25 1.70; O 85: -0.48 -0.66 2.07; O 81: -2.10 -0.05 -1.06; In 2: -1.98 -1.09 0.69; In 33: -0.63 1.29 -1.91; O 148: -0.51 2.35 -0.04; In 7: 2.05 -1.01 -0.86; O 78: 2.28 0.57 0.71; O 95: 0.95 -2.41 0.21; O 161: 1.39 0.53 -2.17; O 111: -0.44 -2.18 -2.30; Zn 52: -0.41 -3.50 -0.75; O 157: -1.30 2.15 2.64; O 121: -2.46 -2.97 0.06; In 27: 0.80 -1.82 3.34; O 75: 1.74 3.03 1.79; In 16: -2.21 -1.23 -3.01; Zn 68: 3.12 2.35 0.56", "O": "atom 148", "is": "the most changed O within 4 Å", "neighbours_(and_how_many_O_each_metal_has)": "Zn at 2.05 Å (4 O), In at 2.15 Å (6 O), In at 2.21 Å (5 O), In at 2.27 Å (6 O)", "from_the_defect_Å": 2.4, "in_the_perfect_film": "Zn at 1.97 Å (4 O), In at 2.11 Å (5 O), In at 2.16 Å (6 O), In at 2.52 Å (6 O)", "moved_from_there_Å": 0.36, "initial-state_shift_in_r²SCAN_eV": 0.42, "of_which_the_change_from_the_perfect_film_eV": 0.72, "absorption_in_the_perfect_film": {"cross-section_in_Mb_at_every_0.5_eV_from_528_eV": {"r²SCAN, whole hole": "0.00 0.00 0.00 0.00 0.01 0.04 0.10 0.21 0.42 0.68 0.88 0.87 0.77 0.76 0.85 0.91 0.90 0.81 0.75 0.73 0.65 0.57 0.54 0.51 0.50 0.49 0.45 0.41 0.35 0.29 0.24 0.24 0.27 0.31 0.36 0.41 0.43 0.40 0.36 0.34 0.35", "r²SCAN, half a hole": "0.00 0.00 0.00 0.01 0.04 0.08 0.15 0.27 0.45 0.67 0.84 0.82 0.73 0.78 0.93 1.09 1.13 1.07 1.00 0.91 0.78 0.70 0.67 0.67 0.69 0.65 0.59 0.52 0.42 0.34 0.30 0.30 0.32 0.37 0.44 0.48 0.45 0.41 0.38 0.38 0.40", "LAK, whole hole": "0.00 0.00 0.00 0.00 0.02 0.05 0.11 0.22 0.42 0.67 0.86 0.87 0.77 0.77 0.86 0.90 0.87 0.77 0.71 0.70 0.61 0.55 0.52 0.50 0.48 0.47 0.44 0.40 0.34 0.28 0.25 0.24 0.26 0.30 0.35 0.41 0.43 0.39 0.35 0.34 0.35"}, "peaks_in_eV_(and_Mb)": {"r²SCAN, whole hole": "533.2 (0.90), 535.6 (0.92), 545.9 (0.43)", "r²SCAN, half a hole": "533.1 (0.85), 535.9 (1.13), 540.0 (0.69), 545.5 (0.48)", "LAK, whole hole": "533.2 (0.89), 535.5 (0.90), 545.9 (0.43)"}, "edge_eV": {"r²SCAN, whole hole": 531.6, "r²SCAN, half a hole": 531.43, "LAK, whole hole": 531.59}, "mean_energy_eV": {"r²SCAN, whole hole": 538.24, "r²SCAN, half a hole": 538.36, "LAK, whole hole": 538.22}}, "absorption_with_the_defect": {"cross-section_in_Mb_at_every_0.5_eV_from_528_eV": {"r²SCAN, whole hole": "0.00 0.00 0.00 0.00 0.00 0.02 0.06 0.17 0.37 0.70 0.99 1.07 1.00 0.89 0.83 0.82 0.76 0.69 0.73 0.84 0.80 0.64 0.58 0.59 0.54 0.45 0.37 0.31 0.25 0.21 0.21 0.23 0.24 0.27 0.30 0.31 0.32 0.34 0.32 0.30 0.31", "r²SCAN, half a hole": "0.00 0.00 0.00 0.00 0.02 0.06 0.13 0.23 0.42 0.66 0.91 1.10 1.09 0.96 0.96 0.96 0.87 0.86 1.01 1.07 0.92 0.81 0.84 0.85 0.75 0.60 0.48 0.37 0.29 0.27 0.27 0.28 0.29 0.33 0.33 0.34 0.37 0.36 0.33 0.34 0.34", "LAK, whole hole": "0.00 0.00 0.00 0.00 0.00 0.02 0.07 0.18 0.38 0.71 0.97 1.06 0.99 0.89 0.83 0.82 0.75 0.67 0.70 0.78 0.76 0.63 0.56 0.56 0.52 0.43 0.36 0.30 0.25 0.21 0.20 0.22 0.24 0.26 0.29 0.30 0.31 0.34 0.32 0.30 0.31"}, "peaks_in_eV_(and_Mb)": {"r²SCAN, whole hole": "533.4 (1.08), 537.6 (0.85), 546.6 (0.34)", "r²SCAN, half a hole": "533.7 (1.12), 537.4 (1.07), 539.3 (0.86), 546.1 (0.38)", "LAK, whole hole": "533.5 (1.06), 537.7 (0.79), 546.6 (0.34)"}, "edge_eV": {"r²SCAN, whole hole": 531.74, "r²SCAN, half a hole": 531.55, "LAK, whole hole": 531.72}, "mean_energy_eV": {"r²SCAN, whole hole": 537.89, "r²SCAN, half a hole": 538.01, "LAK, whole hole": 537.86}}, "change_from_the_perfect_film_eV": {"edge": {"r²SCAN, whole hole": 0.13, "r²SCAN, half a hole": 0.12, "LAK, whole hole": 0.13}, "mean energy": {"r²SCAN, whole hole": -0.35, "r²SCAN, half a hole": -0.36, "LAK, whole hole": -0.36}}, "run_times": ["r²SCAN ground state, with core levels and field gradients, in VASP, 2 runs (167 to 168 atoms): 720 to 883 s each on 16 vCPUs (AMD EPYC, Intel Xeon).", "r²SCAN single point with a core hole, and its absorption at that density, in VASP, 2 runs (167 to 168 atoms): 2,522 to 2,607 s each on 16 vCPUs (AMD EPYC).", "r²SCAN single point with half a core hole, and its absorption at that density, in VASP, 2 runs (167 to 168 atoms): 1,681 to 3,242 s each on 16 vCPUs (AMD EPYC).", "LAK single point with a core hole, and its absorption at that density, in VASP, 2 runs (167 to 168 atoms): 2,571 to 3,108 s each on 16 vCPUs (AMD EPYC, Intel Xeon).", "LAK ground state, with core levels and field gradients, in VASP, 2 runs (167 to 168 atoms): 557 to 1,042 s each on 16 vCPUs (AMD EPYC, Intel Xeon)."]}